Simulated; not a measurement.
{"material": "amorphous SiO₂/largely crystalline HfO₂ with an oxide layer of 50% Al and 50% Tm", "family": "dipole layers between amorphous silica and largely crystalline hafnia", "design": {"dopant": "Tm", "codopant": "Al", "share": 50}, "added_cations_1e14_per_cm2": {"Al": 3.63, "Tm": 3.63}, "method": "Learned potentials made this structure. NEP89 quenched the two films, and PET-MAD relaxed them, and then, with every mass set to 25 u, melted the middle of the stack at 5000 K, held it at 3200 K for 4.5 ps, cooled it to 1400 K in 9 ps and then to 100 K, and relaxed it. r²SCAN in our DFT code at 500 eV (PAW, Γ point, dipole correction) then relaxed it for up to 12 steps, towards 0.12 eV/Å. Atoms tagged 0 stayed where the potentials put them, and those tagged 2 moved as one body. The undoped stacks' and crystalline oxides' values were calculated beforehand in our DFT code, with the same PAW files. A threshold shift is the vacuum step of a blank, which is the same stack with a layer of HfO₂, less this stack's. The learned potential is poor for open 4f shells, so it melted Lu in place of Tm, and only the DFT relaxation tells the two apart. There Tm is trivalent, with its 4f electrons held in the core, so their levels are left out of the gap.", "check_against_measurements": "This method missed its check: for six elements, differences between mean shifts were 0.32 V off, where 0.25 was allowed and predicting no change gives 0.44. That supports a large change's direction, and not its size. The other quantities are unchecked. Measured with Al alone, in other stacks: +40 mV for each 10¹⁴/cm² (Suarez-Segovia et al., IEEE Electron Device Letters), and +0.12 V for 0.56 nm of its oxide (Zheng et al., IEEE Transactions on Electron Devices, 2022). No measured shift was compared for Tm.", "limits": "There is no silicon channel, gate metal or fixed charge, and the layer was put at the interface by hand. The potentials have no explicit long-range electrostatics. PET-MAD's energies favour large dipoles more than r²SCAN's do, so it probably exaggerates differences between layers. The slab's free faces can set its gap. The melt's height is fixed by an assumed volume for each oxide, which the added thickness mostly repeats.", "note": "This is one small glass. Its step scatters from glass to glass by 0.6 to 1.2 V, depending on the layer, so only the mean of many is a prediction. A state's shares are as our DFT code divides it among the atoms, and another division would give other shares.", "caution": "Some of these results are doubtful; see the notes after them.", "zero_of_the_shifts": "The blank only adds HfO₂ to HfO₂, which should shift nothing, yet its vacuum step lies 0.26 ± 0.05 V from that of the stack with no layer, for an unknown cause. So the zero of these shifts is unsure by about that much, and those from the blank were mostly more negative than the measured ones. This layer's mean shift is negative from the blank and positive from the stack with no layer, so the calculation doesn't show which way it moves a threshold.", "threshold_shift_of_all_cells_V": {"mean": -0.088, "standard_error": 0.086, "cells": 127, "mean_from_the_stack_with_no_layer": 0.173}, "r2SCAN": {"vacuum_step_hafnia_less_silica_eV": -2.564, "slab_gap_eV": 3.497, "highest_filled_state_shares": {"O": 0.95, "Si": 0.01, "Hf": 0.01, "Al": 0.01, "Tm": 0.01}, "lowest_empty_state_shares": {"O": 0.39, "Si": 0.0, "Hf": 0.6, "Al": 0.0, "Tm": 0.0}, "threshold_shift_V": 0.884, "largest_force_left_eV_per_angstrom": 0.103, "dopants": {"Al": {"effective_coordination_number": 4.19, "oxygen_bond_angstrom": 1.778, "share_of_its_oxygens_on_Si": 0.31, "share_of_its_oxygens_on_Hf": 0.62}, "Tm": {"effective_coordination_number": 5.06, "oxygen_bond_angstrom": 2.186, "share_of_its_oxygens_on_Si": 0.78, "share_of_its_oxygens_on_Hf": 0.28}}, "Si_O_Si_bridges": 39, "oxygens_on_one_Si": 18, "O_O_bonds": 0}, "structure_from_the_learned_potentials": {"cell_angstrom": [10.5, 10.5, 29.0], "elements": "O O Si O O Si O Si Si O O O Si O O O O O O O O O O Si O O O O O Si Si O Si Si O O O O Si O O O O Si Si O Si Si Si O O Si Si O Si O O O Si O O O Si O Si O O Si O O O Si O O Hf O O O Hf O Hf O O O O O O Hf O O Hf O O O O O Hf O Hf O Hf O Hf O Hf Hf O Hf Hf Hf O Hf O O Hf O O Hf O Hf O Hf O O O O O O O O Hf Hf O Hf O O O O Hf O Hf O O O O Al Al O Tm O O O Tm O O O O O Tm Al Al Tm O O", "tags": "10111001000001111011110001100110010111100010001010000010110100100001101012122121121112211211112112221122221222212121212211221221111211122221121211111111111111111111", "positions_angstrom": [[6.851, 7.12, 11.455], [4.267, 9.809, 8.846], [2.418, 0.583, 11.893], [2.096, 9.799, 15.247], [1.761, 1.893, 12.481], [1.011, 0.326, 6.799], [6.202, 9.382, 6.926], [1.728, 8.224, 15.306], [4.406, 6.244, 7.267], [1.91, 1.123, 5.697], [3.037, 5.492, 7.658], [6.726, 3.792, 5.238], [10.164, 8.204, 6.686], [0.974, 6.286, 10.138], [9.066, 0.671, 13.03], [6.333, 7.804, 15.431], [9.772, 4.212, 10.41], [7.624, 4.59, 7.656], [2.198, 8.626, 10.214], [7.685, 9.778, 17.07], [3.889, 0.278, 12.516], [2.586, 0.705, 10.305], [8.337, 10.475, 7.916], [10.288, 6.881, 9.227], [7.386, 8.302, 8.965], [1.749, 3.927, 9.369], [7.981, 9.42, 11.491], [5.408, 3.419, 7.52], [9.9, 5.67, 8.222], [4.956, 0.944, 13.535], [7.591, 8.7, 15.809], [10.489, 1.35, 7.504], [3.357, 1.663, 6.224], [0.856, 4.633, 10.526], [8.288, 2.269, 6.584], [3.057, 5.289, 17.155], [3.073, 7.3, 15.413], [6.532, 4.879, 14.324], [7.766, 8.069, 10.574], [9.252, 4.658, 5.734], [2.946, 2.609, 7.505], [0.332, 9.541, 6.073], [1.335, 9.946, 12.41], [2.288, 4.052, 7.833], [7.985, 3.82, 6.266], [8.599, 2.178, 9.22], [8.363, 3.342, 10.349], [4.647, 9.438, 7.305], [2.714, 9.891, 9.376], [0.233, 6.815, 6.051], [1.908, 10.267, 8.023], [6.268, 4.406, 8.509], [8.918, 1.454, 7.822], [4.84, 5.424, 5.902], [2.787, 5.706, 15.623], [10.433, 8.205, 8.3], [6.4, 0.361, 13.096], [6.883, 4.013, 9.941], [7.622, 9.087, 7.579], [9.372, 7.479, 10.485], [4.16, 0.255, 6.452], [5.475, 5.844, 8.476], [3.088, 0.589, 15.713], [4.175, 7.852, 7.058], [10.364, 5.351, 6.689], [8.543, 8.26, 6.526], [1.026, 4.237, 6.832], [7.833, 10.147, 12.949], [4.827, 2.549, 13.559], [4.233, 2.712, 5.308], [8.076, 2.89, 11.831], [5.255, 3.833, 5.923], [0.886, 7.742, 13.979], [6.685, 0.703, 23.702], [6.826, 2.413, 19.576], [6.688, 4.203, 23.712], [1.433, 0.701, 23.702], [0.348, 0.693, 20.194], [2.729, 9.444, 23.333], [3.219, 0.563, 17.288], [6.926, 5.972, 19.646], [9.455, 2.451, 21.943], [7.969, 0.693, 19.388], [0.35, 4.172, 20.107], [3.602, 4.84, 14.512], [9.126, 7.703, 23.754], [6.733, 5.95, 21.75], [4.504, 4.25, 18.127], [5.541, 0.666, 20.16], [6.73, 9.453, 21.745], [1.719, 5.878, 19.583], [0.115, 2.377, 18.187], [2.796, 0.654, 19.687], [5.628, 7.689, 20.178], [6.734, 2.46, 21.748], [0.328, 5.835, 18.2], [10.06, 6.322, 15.206], [1.481, 5.947, 21.75], [2.732, 2.447, 23.336], [6.685, 7.704, 23.703], [9.287, 0.714, 17.61], [9.268, 4.69, 16.233], [7.981, 9.45, 23.329], [4.201, 9.446, 21.943], [0.067, 0.701, 22.228], [7.982, 2.449, 23.332], [5.077, 9.406, 18.409], [7.982, 5.95, 23.335], [2.73, 5.945, 23.338], [0.067, 7.7, 22.229], [3.875, 7.697, 23.76], [7.495, 3.812, 15.882], [3.88, 4.196, 23.762], [7.973, 2.736, 17.681], [5.316, 7.698, 22.232], [0.413, 7.661, 20.049], [4.204, 5.948, 21.949], [9.481, 4.177, 18.405], [1.433, 7.697, 23.705], [0.07, 4.2, 22.233], [8.105, 7.986, 19.474], [1.43, 9.538, 19.66], [9.126, 0.698, 23.754], [9.453, 9.451, 21.937], [8.038, 9.116, 14.218], [3.874, 0.692, 23.756], [1.484, 2.457, 21.749], [2.845, 7.646, 19.195], [2.799, 4.039, 19.364], [5.096, 2.27, 18.418], [6.818, 9.533, 19.573], [5.321, 4.2, 22.236], [5.595, 4.282, 19.974], [1.508, 2.358, 19.664], [4.554, 0.404, 15.031], [4.206, 2.45, 21.949], [1.48, 9.448, 21.746], [9.129, 4.198, 23.756], [5.315, 0.698, 22.23], [8.087, 4.064, 19.887], [9.671, 7.586, 18.18], [1.437, 4.2, 23.711], [10.411, 9.566, 18.299], [9.454, 5.95, 21.946], [8.972, 6.299, 13.663], [4.318, 0.616, 18.677], [5.072, 3.932, 14.553], [2.236, 1.82, 15.127], [0.952, 7.979, 11.78], [5.441, 3.808, 16.344], [8.31, 5.897, 18.237], [1.287, 5.248, 15.182], [0.506, 0.767, 14.113], [8.804, 7.646, 16.277], [0.762, 7.73, 16.507], [5.351, 6.174, 18.255], [7.644, 2.398, 14.689], [9.89, 0.558, 15.874], [1.748, 3.582, 13.708], [8.736, 2.404, 13.321], [4.548, 7.729, 18.745], [6.985, 6.783, 13.562], [1.447, 4.727, 11.989], [10.29, 2.851, 13.941]]}, "structure_after_r2SCAN": {"cell_angstrom": [10.5, 10.5, 29.0], "elements": "O O Si O O Si O Si Si O O O Si O O O O O O O O O O Si O O O O O Si Si O Si Si O O O O Si O O O O Si Si O Si Si Si O O Si Si O Si O O O Si O O O Si O Si O O Si O O O Si O O Hf O O O Hf O Hf O O O O O O Hf O O Hf O O O O O Hf O Hf O Hf O Hf O Hf Hf O Hf Hf Hf O Hf O O Hf O O Hf O Hf O Hf O O O O O O O O Hf Hf O Hf O O O O Hf O Hf O O O O Al Al O Tm O O O Tm O O O O O Tm Al Al Tm O O", "tags": "10111001000001111011110001100110010111100010001010000010110100100001101012122121121112211211112112221122221222212121212211221221111211122221121211111111111111111111", "positions_angstrom": [[6.836, 7.125, 11.428], [4.267, 9.809, 8.846], [2.512, 0.52, 11.864], [2.182, 9.73, 15.23], [1.88, 1.83, 12.472], [1.011, 0.326, 6.799], [6.202, 9.382, 6.926], [1.809, 8.157, 15.306], [4.406, 6.244, 7.267], [1.91, 1.123, 5.697], [3.037, 5.492, 7.658], [6.726, 3.792, 5.238], [10.164, 8.204, 6.686], [0.986, 6.278, 10.119], [9.161, 0.61, 12.996], [6.43, 7.688, 15.426], [9.772, 4.224, 10.396], [7.624, 4.59, 7.656], [2.198, 8.601, 10.178], [7.75, 9.672, 17.053], [4.002, 0.21, 12.431], [2.598, 0.681, 10.281], [8.337, 10.475, 7.916], [10.288, 6.881, 9.227], [7.386, 8.302, 8.965], [1.764, 3.92, 9.377], [8.042, 9.389, 11.462], [5.408, 3.419, 7.52], [9.9, 5.67, 8.222], [5.036, 0.884, 13.476], [7.676, 8.615, 15.77], [10.489, 1.35, 7.504], [3.357, 1.663, 6.224], [0.855, 4.631, 10.512], [8.288, 2.269, 6.584], [3.155, 5.198, 17.118], [3.161, 7.238, 15.394], [6.638, 4.786, 14.29], [7.778, 8.049, 10.55], [9.252, 4.658, 5.734], [2.946, 2.609, 7.505], [0.332, 9.541, 6.073], [1.462, 9.872, 12.42], [2.288, 4.052, 7.833], [7.985, 3.82, 6.266], [8.599, 2.178, 9.22], [8.37, 3.34, 10.341], [4.647, 9.438, 7.305], [2.717, 9.872, 9.352], [0.233, 6.815, 6.051], [1.908, 10.267, 8.023], [6.268, 4.406, 8.509], [8.918, 1.454, 7.822], [4.84, 5.424, 5.902], [2.886, 5.641, 15.593], [10.433, 8.205, 8.3], [6.492, 0.328, 13.059], [6.889, 4.01, 9.945], [7.622, 9.087, 7.579], [9.357, 7.425, 10.475], [4.16, 0.255, 6.452], [5.475, 5.844, 8.476], [3.182, 0.519, 15.67], [4.175, 7.852, 7.058], [10.364, 5.351, 6.689], [8.543, 8.26, 6.526], [1.026, 4.237, 6.832], [7.913, 10.102, 12.917], [4.898, 2.489, 13.513], [4.233, 2.712, 5.308], [8.126, 2.868, 11.829], [5.255, 3.833, 5.923], [0.952, 7.691, 13.987], [6.81, 0.559, 23.626], [6.94, 2.283, 19.498], [6.813, 4.059, 23.635], [1.558, 0.557, 23.626], [0.459, 0.567, 20.124], [2.854, 9.299, 23.257], [3.324, 0.475, 17.243], [7.037, 5.85, 19.573], [9.58, 2.307, 21.866], [8.072, 0.567, 19.344], [0.462, 4.035, 20.032], [3.714, 4.793, 14.477], [9.251, 7.559, 23.678], [6.858, 5.805, 21.674], [4.6, 4.121, 18.066], [5.644, 0.522, 20.085], [6.855, 9.309, 21.668], [1.829, 5.742, 19.495], [0.221, 2.248, 18.115], [2.902, 0.51, 19.628], [5.727, 7.557, 20.103], [6.859, 2.315, 21.672], [0.431, 5.706, 18.134], [10.136, 6.24, 15.137], [1.606, 5.803, 21.674], [2.857, 2.303, 23.26], [6.81, 7.56, 23.627], [9.384, 0.609, 17.559], [9.36, 4.598, 16.166], [8.106, 9.305, 23.252], [4.326, 9.301, 21.866], [0.192, 0.557, 22.152], [8.107, 2.305, 23.256], [5.162, 9.271, 18.339], [8.107, 5.806, 23.259], [2.855, 5.801, 23.261], [0.192, 7.556, 22.153], [4.0, 7.553, 23.684], [7.596, 3.711, 15.83], [4.005, 4.051, 23.686], [8.077, 2.608, 17.62], [5.441, 7.553, 22.156], [0.525, 7.526, 19.975], [4.329, 5.803, 21.873], [9.591, 4.055, 18.331], [1.558, 7.553, 23.629], [0.195, 4.056, 22.156], [8.198, 7.852, 19.418], [1.528, 9.41, 19.585], [9.251, 0.553, 23.677], [9.578, 9.307, 21.86], [8.087, 9.054, 14.18], [3.999, 0.548, 23.679], [1.609, 2.313, 21.673], [2.952, 7.508, 19.131], [2.901, 3.89, 19.288], [5.207, 2.14, 18.361], [6.93, 9.404, 19.464], [5.446, 4.055, 22.16], [5.703, 4.148, 19.904], [1.62, 2.22, 19.582], [4.633, 0.328, 14.963], [4.331, 2.306, 21.872], [1.605, 9.304, 21.67], [9.254, 4.054, 23.68], [5.44, 0.553, 22.154], [8.196, 3.939, 19.814], [9.778, 7.466, 18.12], [1.562, 4.056, 23.634], [10.483, 9.455, 18.267], [9.579, 5.806, 21.87], [9.05, 6.255, 13.598], [4.425, 0.487, 18.619], [5.168, 3.858, 14.514], [2.332, 1.765, 15.118], [1.019, 7.915, 11.769], [5.532, 3.696, 16.291], [8.417, 5.78, 18.17], [1.388, 5.195, 15.147], [0.603, 0.69, 14.081], [8.912, 7.576, 16.215], [0.864, 7.647, 16.514], [5.458, 6.039, 18.195], [7.762, 2.299, 14.652], [9.964, 0.381, 15.826], [1.862, 3.531, 13.66], [8.844, 2.348, 13.276], [4.65, 7.595, 18.67], [7.032, 6.72, 13.517], [1.427, 4.733, 11.989], [10.396, 2.783, 13.906]]}, "notes_on_the_results": {"known_limit": "Where our DFT code holds a lanthanide's 4f shell in the core, it uses pslibrary's PAW files with an added f projector. That projector was set by agreement with VASP, so a repeat in VASP isn't wholly independent. "}, "run_times": ["melt and quench of 2 cells with the learned potential PET-MAD, 64 runs (164 atoms): 3,037 to 5,929 s each on 4 vCPUs (AMD EPYC, Intel Xeon).", "r²SCAN relaxation in our DFT code, 127 runs (164 atoms): 94 to 840 s each on 16 vCPUs (AMD EPYC, Intel Xeon).", "HSE06 single point in our DFT code, 4 runs (164 atoms): 530 to 1,198 s each on 16 vCPUs (AMD EPYC, Intel Xeon)."]}